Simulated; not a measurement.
{"formula": "AgHg5O6", "space_group": "P-1", "property": "relaxed structure and formation energy", "method": {"name": "r²SCAN+rVV10", "program": "dft", "known_error": "On layered crystals in our tests, it missed measured formation enthalpies by 0.08 eV per atom and volumes by 1.9% on average. Its competing phases and elements may have used any of our builds. Put on one zero, their energies agreed within 0.13 meV per atom in nine of ten, but about one magnetic run in fifty ended in another state."}, "notes": ["A learned potential took the relaxation's first steps, and DFT finished it. No distortion of lower symmetry was looked for, except any that an order of spins or orbitals brings, so the crystal may be unstable against one.", "The values with spin–orbit coupling rest on a further run, with no atom moved and the spins started along c. All the others leave it out.", "The hull is built from a list of measured and predicted phases of these elements, in the same method. Most of those were relaxed by a learned potential and then loosely by DFT, which in a few left the potential's cell as it was.", "In our tests the cohesive energies of 22 transition metals missed by 0.4 eV per atom on average, and a compound carries its elements' errors in proportion.", "A label such as Hg1 counts that element's sites, in the structure's order.", "The formation energy is relative to fcc Ag, solid Hg and O₂ molecules.", "Our list of phases has no other structure of this formula, so none was compared.", "Its gap is called direct or indirect in the zone of the magnetic cell, which is twice as large as the crystal's primitive cell and folds its bands.", "Without a U, the gap in r²SCAN+rVV10 of a compound with moments on an open d shell can be several times too narrow.", "r²SCAN+rVV10 can choose the wrong magnetic order, or give one to a crystal that really has none."], "structure": {"cell": {"a": 5.914, "b": 5.986, "c": 6.136, "alpha": 93.5, "beta": 118.62, "gamma": 100.91}, "sites": [["Ag", "1a", 0, 0, 0], ["Hg", "1h", 0.5, 0.5, 0.5], ["Hg", "2i", 0.1717, 0.5166, 0.8533], ["Hg", "2i", 0.3367, 0.0068, 0.6748], ["O", "2i", 0.0295, 0.789, 0.6977], ["O", "2i", 0.314, 0.2567, 0.0233], ["O", "2i", 0.3526, 0.7595, 0.3208]], "relaxed_in": "r²SCAN+rVV10", "before_relaxation": {"source": "a calculated one from the Alexandria database", "space_group": "C2/m", "cell": {"a": 6.508, "b": 10.445, "c": 6.153, "beta": 106.07}, "sites": [["Ag", "2a", 0, 0, 0], ["Hg", "2d", 0, 0.5, 0.5], ["Hg", "4g", 0, 0.3333, 0], ["Hg", "4h", 0, 0.1594, 0.5], ["O", "4i", 0.3528, 0, 0.7585], ["O", "8j", 0.1348, 0.1584, 0.2319]]}}, "values": {"formation_energy_eV_per_atom": -0.364, "energy_above_hull_meV_per_atom": 40, "cohesive_energy_eV_per_atom": 2.36, "band_gap_eV": 0.38, "gap_is_direct": false, "least_direct_gap_eV": 0.57, "density_g_per_cm3": 10.87, "volume_Å3_per_atom": 15.36, "magnetic_order": "antiferromagnetic", "kind_of_order_is_decided_in_this_method": true, "net_moment_μB_per_formula_unit": 0.0, "formation_energy_with_spin_orbit_eV_per_atom": -0.364, "band_gap_with_spin_orbit_eV": 0.38, "dimensions_of_bonding": 2, "is_polar": false, "nearest_neighbours_Å": {"Hg–O": 2.02, "Ag–O": 2.11}, "neighbours": {"Ag": "6 O (2 at 2.11, 2 at 2.27 and 2 at 2.80 Å) [AgO₆ octahedron, uneven bonds, angles 83 to 97°]", "Hg1": "4 O (2 at 2.05 and 2 at 2.77 Å, the nearest two 180° apart) [HgO₄, flat, with angles of 86, 94 and 180°; 2 more O at 2.89 Å]", "Hg2": "5 O (2 at 2.02 to 2.05 and 3 at 2.73 to 2.86 Å, the nearest two 177° apart) [1 more O at 3.28 Å]", "Hg3": "6 O (2 at 2.08 to 2.10 and 4 at 2.60 to 2.85 Å, the nearest two 175° apart)", "O1": "4 Hg (2 at 2.05 to 2.10 and 2 at 2.83 to 2.89 Å) and 1 Ag at 2.27 Å", "O2": "5 Hg (1 at 2.02 and 4 at 2.61 to 2.85 Å) and 1 Ag at 2.11 Å", "O3": "5 Hg (2 at 2.05 to 2.08 and 3 at 2.60 to 2.86 Å, the nearest two 108° apart) and 1 Ag at 2.80 Å"}, "shortest_distances_of_other_pairs_Å": {"Hg–Hg": 3.29, "Ag–Hg": 3.38}, "lowest_mixture_of_other_formulas": [{"formula": "HgO", "space_group": "Pnma", "share_of_atoms": 0.833, "formation_energy_eV_per_atom": -0.448, "structure_is_from": "the Materials Project"}, {"formula": "AgO", "space_group": "P2_1/c", "share_of_atoms": 0.167, "formation_energy_eV_per_atom": -0.188, "structure_is_from": "the Materials Project"}], "energy_above_that_mixture_meV_per_atom": 40}, "notes_on_the_results": {"notes": ["The crystal's relaxation began in space group C2/m with 12 atoms in the primitive cell, and didn't keep that symmetry.", "Through its 6 O, Ag shares edges with 10 Hg, and corners with 6 Hg. Through its 4 O, Hg1 shares edges with 4 Hg, and corners with 4 Ag and 8 Hg (Hg–O–Hg 79 to 156°). Through its 5 O, Hg2 shares edges with 2 Ag and 5 Hg, and corners with 1 Ag and 8 Hg (Hg–O–Hg 79 to 163°). Through its 6 O, Hg3 shares edges with 3 Ag and 6 Hg, and corners with 8 Hg (Hg–O–Hg 91 to 163°).", "The strongest bonds, judged by their lengths, form layers, and the shortest contact between those is Hg–O at 2.73 Å. The longer bonds between the layers would make it count as three-dimensional if all were about 0.1 Å shorter, so calling it layered says little about how firmly the layers hold."]}, "run_times": {"relaxation_and_ground_state": ["The learned potential PET-MAD, first guess at the structure, which DFT may not use (12 atoms): 14 s on 4 vCPUs (AMD EPYC).", "r²SCAN+rVV10 single point, 4 runs (12 atoms): from 12 s (80 k-points, light settings) to 18 s (80 k-points, spin-polarised, light settings) on 4 vCPUs (Intel Xeon), summing to 64 s.", "r²SCAN+rVV10 single point, 8 runs (spin-polarised): from 5 s (24 atoms, 40 k-points, light settings) to 22 s (24 atoms, 48 k-points, light settings) on 16 vCPUs, summing to 1.8 min.", "r²SCAN+rVV10 relaxation, 5 runs (spin-polarised): from 9 s (12 atoms, 240 k-points, 2 steps) to 2.2 min (24 atoms, 120 k-points, 10 steps) on 16 vCPUs, summing to 4.5 min.", "r²SCAN+rVV10 single point with band energies, 4 runs (24 atoms, spin-polarised): from 26 s (48 k-points, bands at 15 k-points) to 1.9 min (120 k-points, bands at 211 k-points) on 16 vCPUs (Intel Xeon), summing to 4.9 min.", "r²SCAN+rVV10+SOC single point with band energies (24 atoms, 48 k-points, bands at 15 k-points): 2.0 min on 16 vCPUs (Intel Xeon).", "Together these used 3.6 vCPU-hours."]}}